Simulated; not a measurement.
{"formula": "TlBe2PuF8", "space_group": "R-3", "property": "band gap", "method": {"name": "HSE06, without phonons or spin–orbit coupling", "program": "dft", "known_error": "We have no test on such magnets, and in our tests on four magnetic dioxides of actinides HSE06 missed the measured gap by 0.3 eV on average."}, "notes": ["The least direct gap is taken within one spin.", "Spin–orbit coupling, which is left out, may narrow this gap.", "In our tests on 202 insulators with thallium, it took 0.15 eV off the gap in the median, and up to 1.0.", "HSE06 with spin–orbit coupling isn't set up here for magnets.", "Coordinates of k are in the reciprocal axes of the conventional cell.", "The remaining notes are on the crystal's structure and ground state.", "A partly filled 5f shell has several states in r²SCAN, and a calculation can end in one that is up to 0.1 eV per atom above the lowest, with another gap and another ranking of the magnetic orders.", "r²SCAN puts the filled 5f levels of plutonium too high and the empty ones too low, so the real gap may be much wider than r²SCAN's, as it was by 1.5 to 2 eV in our tests of three dioxides.", "The ground state's two gaps alone don't show whether spin–orbit coupling has inverted the bands.", "r²SCAN can choose the wrong magnetic order, or give one to a crystal that really has none."], "caution": "The crystal's structure or ground state is in some doubt; see the notes after the results.", "structure": {"cell": {"a": 4.973, "c": 25.203}, "sites": [["Tl", "3a", 0, 0, 0], ["Be", "6c", 0, 0, 0.2493], ["Pu", "3b", 0, 0, 0.5], ["F", "6c", 0, 0, 0.308], ["F", "18f", -0.0047, 0.2887, 0.2244]], "relaxed_in": "r²SCAN", "starting_structure": "a calculated one from the Alexandria database"}, "values": {"band_gap_eV": 3.79, "gap_type": "indirect, but nearly direct", "valence_top_at": "zone-boundary point k = (0, 0, 1.5)", "conduction_bottom_at": "zone-boundary point k = (0, 0.5, 1)", "least_direct_gap_eV": 3.8, "least_direct_gap_at": "zone-boundary point k = (0, 0.5, 1)", "band_gap_with_spin_orbit_eV": null}, "ground_state": {"method": "r²SCAN", "program": "dft", "energy_above_hull_meV_per_atom": 74, "band_gap_eV": 1.03, "band_gap_with_spin_orbit_eV": 0.56, "magnetic_order": "ferromagnetic", "kind_of_order_is_decided_in_this_method": false}, "notes_on_the_results": {"notes": ["Both edges belong to the majority spin.", "The remaining notes are on the crystal's structure and ground state.", "The ground state's moments on plutonium are the spins alone, without the orbital moments that spin–orbit coupling brings. The real moments on plutonium, and their order, may be quite different, or they may vanish.", "The magnetic order is undecided, since the lowest states are too close to rank with confidence."]}, "run_times": {"this_property": ["HSE06 single point with band energies, 2 runs (12 atoms, 49 k-points, bands at 4 k-points, spin-polarised): 77 s to 3.8 min each on 16 vCPUs (Intel Xeon).", "PBEsol+U single point, 2 runs (12 atoms, 16 k-points, spin-polarised): 8 to 17 s each on 4 vCPUs (Intel Xeon).", "PBEsol+U search for the lowest filling of the orbitals (12 atoms, 16 k-points, spin-polarised, light settings): 73 s on 4 vCPUs (Intel Xeon).", "Together these used 88 vCPU-minutes."]}}